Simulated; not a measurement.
{"formula": "Sc2RuIn", "space_group": "P4/mmm", "property": "phonon-limited electrical resistivity", "method": {"name": "Harmonic phonons and their coupling to the electrons by linear response in r²SCAN, without spin–orbit coupling, and then the Boltzmann equation, whose result our own script scales to the converged plasma energy", "program": "dft", "known_error": "In our tests it gave 0.35 to 1.6 times the measured resistivities of 37 compounds, and typically 0.85 times."}, "notes": ["The mesh of phonons stands for a supercell 12 Å wide. The electrons' smearing of 0.4 eV, with which the phonons were calculated, can hide a weak charge-density wave. For the sums over the Fermi surface, the phonons and their coupling were interpolated onto a much denser mesh.", "The resistivity that is given without an axis is the inverse of the conductivity's mean over directions, the mean free path is a mean too, and the plasma energy a root mean square.", "In our tests on 20 superconductors, λ in r²SCAN was typically 1.5 times the value inferred from experiment."], "caution": "Some of these results are doubtful; see the notes after them.", "values": {"resistivity_300K_microohm_cm": 14, "resistivity_by_axis_300K_microohm_cm": {"a": 18, "c": 8.9}, "resistivity_rise_300K_percent_per_K": 0.36, "resistivity_77K_microohm_cm": 2.2, "resistivity_of_8nm_wire_along_best_of_three_axes_300K_microohm_cm": 16, "current_weighted_mean_free_path_300K_nm": 14, "drude_lifetime_300K_fs": 19, "electronic_thermal_conductivity_by_wiedemann_franz_300K_W_per_m_K": 54, "plasma_energy_eV": 4.3, "plasma_energy_by_axis_eV": {"a": 3.7, "c": 5.3}, "root_mean_square_fermi_speed_1e6_m_per_s": 0.68, "states_of_both_spins_at_fermi_level_per_eV_per_atom": 0.3, "electron_phonon_coupling_lambda": 0.21, "transport_electron_phonon_coupling": 0.22, "phonon_energy_below_which_half_of_the_transport_coupling_lies_meV": 13, "phonon_energy_below_which_half_of_the_resistivity_at_77K_lies_meV": 11}, "structure": {"cell": {"a": 3.297, "c": 7.112}, "sites": [["Sc", "2g", 0, 0, 0.2118], ["Ru", "1c", 0.5, 0.5, 0], ["In", "1d", 0.5, 0.5, 0.5]], "relaxed_in": "r²SCAN", "starting_structure": "a measured one from the Crystallography Open Database"}, "ground_state": {"method": "r²SCAN", "program": "dft", "energy_above_hull_meV_per_atom": 0, "magnetic_order": "none"}, "notes_on_the_results": {"notes": ["In μΩ cm, the resistivity is 1207 times the transport coupling, λ_tr, over the square of the plasma energy in eV, times 0.96 for how fully 300 K excites the phonons, and times 0.98 for the rest: the current favours the states that scatter least, and the bands change within kT of the Fermi level. The rise with temperature and the value at 77 K are by Ziman's formula, which at 77 K lay 10 to 80% above the full Boltzmann equation in our tests.", "The wire is a square one along c, the best of three directions at right angles, whose walls scatter every electron diffusely. Wires in other directions may differ: in our two tests on cubic metals, they gave up to 7% more in NiAl, and about twice as much in ReO₃.", "The mean free path isn't scaled to the converged plasma energy, and its convergence with the mesh for the Fermi surface wasn't checked. With an eighth of the points on the mesh for the Fermi surface, the resistivity comes out within 1%, and the wire's differs by under 1%. The full mesh's density of states is within 3% of the converged one. The phonons' own mesh wasn't refined. At q = (0, 0, 0.5), q = (0.5, 0, 0.5) and q = (0.5, 0.5, 0.5) in the reciprocal axes of the cell that is given, where a distortion would double the primitive cell, the phonons are merely interpolated, so an instability there could be missed."]}, "run_times": {"this_property": ["r²SCAN single point (4 atoms, 128 k-points): 5 s on 4 vCPUs (AMD EPYC).", "r²SCAN relaxation (4 atoms, 486 k-points, 3 steps): 8 s on 4 vCPUs (AMD EPYC).", "r²SCAN relaxation (4 atoms, 2,700 k-points, 3 steps): 10 s on 16 vCPUs (AMD EPYC).", "r²SCAN DFPT electron–phonon coupling with its ground state, Boltzmann resistivity and Eliashberg equations (4 atoms, 432 k-points, 16-point q-mesh, 16,000-point fine k- and q-mesh): 18 min on 16 vCPUs (AMD EPYC).", "Together these used 4.7 vCPU-hours."]}}